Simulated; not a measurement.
{"material": "amorphous In₈₇W₁₃ oxide", "nominal_atomic_percent": {"In": 32.28, "O": 62.89, "W": 4.82}, "how_its_cells_were_made": "The learned potential PET-MAD-S 1.6 cooled 6 melts of about 99 atoms (starting temperature 3200 to 3600 K) at 70 to 240 K/ps, with its pressure corrected to DFT's, to 45% of their starting temperature, and then to 300 K in a few ps. VASP, in r²SCAN+rVV10 without spin, then relaxed each glass's atoms and volume at 0 K. Springs kept the hot anions from pairing. So fast a quench leaves more disorder than a real glass has, and the composition may really crystallise or unmix.", "cell": "Number 3 of 5. One cell's values scatter about the glass's.", "atoms_in_the_cell": {"In": 32, "O": 63, "W": 5}, "structure": {"method": "A learned potential's quench, last relaxed in r²SCAN+rVV10 by our DFT code.", "cubic_cell_side_angstrom": 10.855, "positions_angstrom": {"In": [[3.36, 10.36, 0.62], [6.18, 10.31, 9.49], [6.88, 4.77, 0.07], [4.73, 4.58, 2.81], [0.42, 7.99, 6.41], [2.46, 2.19, 2.45], [6.28, 10.8, 6.44], [4.18, 2.49, 9.08], [10.45, 1.39, 4.37], [5.56, 7.61, 1.75], [0.45, 8.37, 10.12], [2.11, 5.29, 7.88], [10.37, 5.1, 10.01], [2.3, 10.15, 5.04], [5.76, 1.85, 0.94], [2.54, 5.12, 0.29], [2.8, 10.25, 8.15], [1.02, 1.98, 7.24], [5.27, 7.47, 5.09], [8.66, 0.15, 1.26], [8.13, 2.21, 9.29], [0.43, 1.3, 10.36], [7.18, 1.98, 4.11], [10.09, 3.55, 1.96], [9.46, 10.53, 7.53], [6.31, 4.59, 6.66], [3.98, 2.41, 5.71], [5.25, 10.4, 3.18], [8.42, 9.27, 4.21], [7.82, 5.45, 3.79], [1.61, 4.55, 4.69], [0.61, 10.0, 2.09]], "O": [[9.36, 6.36, 7.48], [3.43, 3.5, 4.03], [2.31, 8.9, 6.67], [5.34, 0.99, 4.86], [3.62, 6.53, 1.83], [1.45, 0.49, 3.61], [8.01, 8.81, 8.55], [8.74, 7.37, 3.3], [1.11, 8.35, 4.28], [2.1, 1.36, 8.93], [9.16, 8.56, 6.08], [10.66, 3.1, 5.93], [3.85, 8.96, 4.12], [6.49, 3.89, 4.66], [6.12, 3.05, 9.94], [8.27, 3.84, 7.15], [4.83, 10.69, 7.89], [9.46, 6.93, 10.46], [2.73, 0.88, 6.33], [1.24, 6.35, 9.94], [1.31, 5.96, 3.02], [0.86, 5.92, 6.25], [10.48, 10.21, 0.14], [0.79, 3.11, 3.36], [7.11, 6.67, 0.81], [2.99, 4.14, 9.32], [8.01, 0.27, 5.26], [7.21, 6.41, 5.75], [4.58, 0.82, 10.32], [5.36, 8.39, 9.42], [2.32, 9.4, 9.97], [9.03, 2.66, 3.57], [3.35, 6.51, 4.54], [10.7, 7.97, 1.52], [1.72, 0.81, 1.03], [6.39, 3.68, 1.85], [5.19, 9.49, 1.16], [6.92, 0.76, 2.44], [0.05, 0.32, 6.12], [10.1, 1.48, 8.62], [6.39, 8.62, 6.56], [8.59, 4.1, 9.99], [6.85, 6.36, 8.35], [5.85, 6.23, 3.36], [7.57, 0.56, 8.0], [5.23, 2.89, 7.27], [7.34, 0.69, 10.63], [0.12, 4.3, 8.15], [2.36, 3.64, 6.51], [3.57, 3.63, 1.31], [9.58, 5.2, 4.96], [6.44, 8.81, 3.75], [2.36, 8.82, 1.98], [4.93, 5.75, 10.22], [10.82, 9.05, 8.19], [8.14, 8.93, 1.25], [4.79, 6.01, 6.97], [4.16, 0.99, 2.19], [3.17, 7.07, 8.5], [8.97, 5.32, 1.91], [9.71, 10.53, 3.11], [0.69, 3.94, 0.46], [9.65, 1.93, 0.71]], "W": [[4.9, 6.81, 8.78], [2.38, 7.39, 3.25], [7.87, 7.55, 7.29], [9.81, 4.62, 6.64], [8.97, 7.34, 1.39]]}}, "density": {"method": "The volume that VASP's r²SCAN+rVV10 gave after the learned potential's quench.", "known_error": "It was 4% from the measured density (root mean square) in 45 oxide glasses and dense films.", "g_per_cm3": 7.27}, "thermal_conductivity": {"method": "Calculated by the harmonic theory of Allen and Feldman, in r²SCAN+rVV10 without spin, by our plane-wave PAW DFT code. That relaxed the cell's atoms again at its volume, to 0.003 eV/Å, and found its force constants by perturbation theory, at 500 eV and Γ. They were interpolated to 4×4×4 wavevectors, with the long-ranged forces of the Born charges. A mode's diffusivity sums its couplings to the others by the heat flux, and we gave that sum's delta function a Gaussian's standard deviation of 1 meV, which is four spacings of the lower half of the modes. The modes have Bose–Einstein statistics, and the structure is frozen at every temperature. Anharmonicity, the long free paths of sound waves, any electrons' heat and a film's interfaces are left out.", "known_error": "It usually reads low, and it failed its check on films. For about 55 bulk oxide glasses at room temperature, it gave a median 0.8 of the measured value, and 0.65 to 1.1 for eight in ten. About a quarter of those were measured as diffusivities, which we multiplied by our own heat capacities. For 19 oxide and nitride films the median was 0.8 too, but that range was 0.5 to 1.6, and it predicted the changes between one laboratory's films no better than assuming none. In–Zn and In–Ga–Zn oxides read 0.45 to 0.75, and no oxide of Hf or Zr could be checked. Other temperatures are nearly unchecked, and the cold values can be much lower still, as Si₃N₄'s was at 100 K.", "at_300_k_w_per_m_k": 0.82, "along_x_y_and_z_at_300_k_w_per_m_k": [0.804, 0.857, 0.8], "by_temperature_w_per_m_k": {"100 K": 0.458, "150 K": 0.603, "200 K": 0.704, "250 K": 0.773, "300 K": 0.82, "400 K": 0.877, "500 K": 0.908, "600 K": 0.926}}, "dielectric_response": {"method": "Perturbation theory in r²SCAN+rVV10 by our DFT code, on a shifted 2×2×2 mesh, with the ions' part from the harmonic modes at Γ. One soft mode can dominate that part in a cell.", "known_error": "These weren't themselves checked against measurements. In 356 oxide cells both constants were a median 2% above those of a method in VASP, whose static constant erred by about 25% against measured oxides. That one was 1.6 to 1.8 times too high for five of nine films with much La or Zr, and only 0.4 to 0.6 of the four highest measured constants, those of Nb₂O₅, SrTa₂O₆, LaLuO₃ and a bismuth borate.", "electronic_dielectric_constant": 4.62, "static_dielectric_constant": 27.4, "mean_born_charges_e": {"In": 3.39, "O": -2.21, "W": 6.14}}, "notes_on_the_results": {"remarks": ["1 of the 6 melts showed Bragg peaks at first, and ended amorphous only when cooled again, faster.", "One melt gave no relaxation. The relaxation stalled."]}, "run_times": ["r²SCAN+rVV10 relaxation, perturbation theory with a field and Allen–Feldman sums in our DFT code (100 atoms): 628 s on 16 vCPUs (AMD EPYC)."]}